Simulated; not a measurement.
{"formula": "BiCuS2", "space_group": "Pm", "property": "Bader charges", "method": {"name": "r²SCAN, with Bader's analysis of the density", "program": "our DFT code", "known_error": "In our tests on over 100 crystals, our DFT code's and VASP's mean charges of an element differed by 0.01 e in the median, and by about 0.3 e at most, in perchlorates, where our DFT code's match a calculation with all the electrons."}, "notes": ["A Bader charge is not an oxidation state: in a salt it's usually smaller, and in an alloy it also counts how the atoms share the space.", "Our own script averages the atoms' charges, and gives any maximum of the density on a bond between two like atoms of a non-metal or metalloid to those atoms.", "The values leave out spin–orbit coupling.", "The remaining notes are on the crystal's structure and ground state.", "The ground state's two gaps alone don't show whether spin–orbit coupling has inverted the bands.", "r²SCAN puts Cu's and Ag's filled d levels too high, so such a compound's gap is typically 0.6 to 1.1 eV too narrow, and can close."], "values": {"mean_charges_e": {"Bi": 1.23, "Cu": 0.54, "S": -0.88}, "mean_basin_volumes_Å3": {"Bi": 24.6, "Cu": 14.0, "S": 25.4}}, "structure": {"cell": {"a": 3.884, "b": 4.037, "c": 5.91, "beta": 105.14}, "sites": [["Bi", "1a", 0, 0, 0], ["Cu", "1b", 0.3584, 0.5, 0.4714], ["S", "1a", 0.4314, 0, 0.656], ["S", "1b", 0.7652, 0.5, 0.2262]], "relaxed_in": "r²SCAN", "starting_structure": "a calculated one from the Alexandria database"}, "ground_state": {"method": "r²SCAN", "program": "our DFT code", "energy_above_hull_meV_per_atom": 55, "magnetic_order": "none"}, "notes_on_the_results": {"notes": ["The remaining notes are on the crystal's structure and ground state.", "The crystal lies 55 meV per atom above another structure of this formula, a measured one (COD 9003581) in space group Pnma."]}, "run_times": {"this_property": ["Our DFT code, r²SCAN single point with Bader charges (4 atoms, 420 k-points): 12 s on 4 vCPUs (AMD EPYC)."]}}